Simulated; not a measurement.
{"formula": "SrCa2Al2", "space_group": "C2/m", "property": "plasma frequency and Fermi velocity", "method": {"name": "r²SCAN", "program": "The DFT code and BoltzTraP2 26.3.1", "known_error": "In our tests on 28 metals, its plasma frequencies missed the measured ones by 13% in the median and were mostly too high, most of all in the magnets Fe and FeSn, at 1.7 and 2.6 times the measured."}, "notes": ["BoltzTraP2 interpolated the bands from 482 irreducible k-points. The sums over the Fermi surface are at 300 K, without spin–orbit coupling. The plasma frequency is Drude's, unscreened. All electrons are taken to have one mean free path λ, which isn't calculated. Correlations that make electrons heavier are left out.", "These are the figures of the magnetic order that is given, and can change much with that order."], "structure": {"cell": {"a": 12.405, "b": 4.499, "c": 6.272, "beta": 100.63}, "sites": [["Sr", "2a", 0, 0, 0], ["Ca", "4i", 0.3458, 0, 0.4134], ["Al", "4i", 0.2726, 0, 0.8986]], "relaxed_in": "r²SCAN", "starting_structure": "a calculated one from the Alexandria database"}, "values": {"plasma_frequency_eV": 2.05, "rms_fermi_velocity_1e5_m_per_s": 2.88, "resistivity_times_mean_free_path_1e-16_ohm_m2": 36.5, "lowest_plasma_frequency_eV": 1.9, "highest_plasma_frequency_eV": 2.23, "resistivity_times_mean_free_path_along_best_axis_1e-16_ohm_m2": 31.9, "resistivity_times_mean_free_path_along_worst_axis_1e-16_ohm_m2": 43.3}, "ground_state": {"method": "r²SCAN", "program": "dft", "energy_above_hull_meV_per_atom": 69, "magnetic_order": "antiferromagnetic"}, "notes_on_the_results": {"notes": ["The plasma frequency is 2.23 eV at 25° from [101], 2.00 at 12° from [10−1] and 1.90 along b, with a root mean square of 2.05. On their own k-mesh, these sums have 0.66 states per eV and atom at the Fermi level.", "The resistivity times λ is 31.9 × 10⁻¹⁶ Ω m² at 7° from [101], 35.9 at 25° from c and 43.3 along b, with a harmonic mean of 36.5.", "The remaining notes are on the crystal's structure and ground state.", "Each spin is spread over several atoms or lies between them. The spin density's absolute value adds up to 0.83 μB per formula unit, and the moments within atomic spheres, without their signs, to 0.05. The state that counts as parallel spins has a net moment of 0.38 μB per formula unit, though part of that state's own spin density is opposed, so that its absolute value adds up to 0.72. DFT often gives a metal weak moments that the real one lacks, so this one's may not be real.", "Another opposed order of its spins, which wasn't relaxed, may lie as low, and would have somewhat different moments and bands."]}, "run_times": {"this_property": ["r²SCAN single point with band energies, 2 runs (10 atoms, 288 k-points, spin-polarised): 3.2 min (bands at 64 k-points) and 5.9 min (bands at 184 k-points) on 4 vCPUs (Intel Xeon).", "r²SCAN single point with band energies, 3 runs (10 atoms, 288 k-points, spin-polarised): from 64 s to 1.7 min (both of those: bands at 320 k-points) on 16 vCPUs (Intel Xeon), summing to 4.2 min.", "BoltzTraP2, band interpolation and Boltzmann transport, 3 runs (10 atoms, 12 bands): from 4 s (64 irreducible k-points) to 4 s (482 irreducible k-points) on 4 vCPUs (Intel Xeon), summing to 12 s.", "Together these used 1.7 vCPU-hours."]}}